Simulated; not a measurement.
{"formula": "SrMgPt2Al", "space_group": "I-4m2", "property": "orbital make-up of the electronic states", "method": {"name": "r²SCAN, with Löwdin's projections of the states", "program": "our DFT code", "known_error": "In our tests on 61 crystals, our DFT code and VASP agreed within 0.05 eV on a centre and 1 point on a share nine times in ten, but another choice of orbitals often changes a share by 10 to 60% of itself, and typically moves a centre by 0.1 eV, or by 0.3 for an early metal's d and 0.7 for a metal's p."}, "notes": ["Our DFT code projects the states on free atoms' orbitals, made orthogonal by Löwdin's method, and our own script averages over energy, so counts and shares are approximate.", "A shell's centre is the mean energy of the middle 80% of its filled states, over all its element's atoms, and its marks are the means around their 10% and 90% points. Its count includes its share of the bonds, so a formally empty shell has one too.", "Energies are from the Fermi level, and states are counted down to −12 eV, or −17 for Al 3p. A shell may have gaps between its marks, so its centre is a mean and needn't be a level. Weight in a distant band can pull a mark far out, and the centre too.", "Densities of states are of both spins, and are converged to about 5%, except beside narrow peaks and in dips. Those at the Fermi level are averaged over about 0.1 eV, so beside a steep edge they take in its tail.", "The rest of the states lies in shells that aren't named, such as most elements' outer s, or in no orbital, as between the atoms. Most metals' empty p shells aren't projected on, so their neighbours' counts and shares take in part of that weight.", "The empty d shell of Sr is projected on for the shares, and not for the counts.", "The d shell of Sr is wide enough to take in part of the neighbours' states, so its weight at the Fermi level can be too high.", "These states are calculated without spin–orbit coupling, which would split Pt 5d."], "values": {"filled_shells": {"Pt 5d": {"electrons_per_atom": 9.3, "centre_eV": -3.42, "lower_mark_eV": -4.5, "upper_mark_eV": -2.3}, "Al 3p": {"electrons_per_atom": 2.4, "centre_eV": -3.41, "lower_mark_eV": -5.7, "upper_mark_eV": -0.4}}, "states_at_the_fermi_level_per_eV_per_atom": 0.39, "mean_states_per_eV_per_atom_in_ranges_from_the_fermi_level": {"−1.5 to 0 eV": 0.33, "−0.3 to 0 eV": 0.39, "0 to 0.3 eV": 0.4, "0 to 1.5 eV": 0.46}, "shares_at_the_fermi_level_percent": {"Al 3p": 29, "Pt 5d": 21, "Sr 4d": 19, "the rest": 32}, "states_at_the_fermi_level_per_eV_per_atom_of_its_element": {"Sr 4d": 0.36, "Pt 5d": 0.2, "Al 3p": 0.57}}, "structure": {"cell": {"a": 4.225, "c": 11.505}, "sites": [["Sr", "2a", 0, 0, 0], ["Mg", "2c", 0, 0.5, 0.25], ["Pt", "4e", 0, 0, 0.3809], ["Al", "2d", 0, 0.5, 0.75]], "relaxed_in": "r²SCAN", "starting_structure": "a calculated one from the Open Quantum Materials Database"}, "ground_state": {"method": "r²SCAN", "program": "our DFT code", "energy_above_hull_meV_per_atom": 5, "magnetic_order": "none"}, "notes_on_the_results": {"notes": ["Within 1.5 eV of the Fermi level the density of states, per eV and atom and averaged over about 0.1 eV, is highest (0.54) at +1.05 eV. Within 1.5 eV of the Fermi level it is lowest (0.24) at the lower end of that range."]}, "run_times": {"this_property": ["Our DFT code, r²SCAN single point with density of states, 2 runs (5 atoms, 9×9×9 k-mesh, 17×17×17 k-mesh for the density of states): 15 to 16 s each on 16 vCPUs (AMD EPYC).", "Of these, the runs added for the analysis of the shells (methods run: r²SCAN) used 4.3 vCPU-minutes.", "Of these, the runs added for the analysis of the Fermi level (methods run: r²SCAN) used 4.0 vCPU-minutes.", "A calculation may also rest on runs that weren't added for it."]}}